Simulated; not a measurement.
{"formula": "CsGeBrF2", "space_group": "P2_1/m", "property": "spin–orbit splittings at the band edges", "method": {"name": "r²SCAN with spin–orbit coupling", "program": "dft", "known_error": "In our tests on 11 semiconductors with no atom heavier than tellurium, r²SCAN's split-off energies were typically 5% under the measured ones (in Carrier and Wei, arXiv:cond-mat/0403409), while its gaps are usually too narrow, and its spin splittings have had only one test against measurement (Sakano et al., arXiv:1205.3005)."}, "notes": ["The bands, and so the gap, were made self-consistent with spin–orbit coupling, with no atom moved.", "The crystal has an inversion, which with time reversal keeps every level twofold, so no band's spins are split.", "Coordinates of k are in the reciprocal axes of the conventional cell.", "The remaining notes are on the crystal's structure and ground state.", "The gap of a halide in r²SCAN+rVV10 is typically 25 to 35% too narrow, by our tests."], "structure": {"cell": {"a": 5.824, "b": 6.508, "c": 7.708, "beta": 112.05}, "sites": [["Cs", "2e", 0.1869, 0.25, 0.3459], ["Ge", "2e", 0.3483, 0.25, 0.8883], ["Br", "2e", 0.7682, 0.25, 0.8445], ["F", "4f", 0.2325, 0.048, 0.7123]], "relaxed_in": "r²SCAN+rVV10", "starting_structure": "a calculated one, made by putting other elements into a structure from the Materials Project or the Crystallography Open Database and relaxing it with the learned potential PET-OMat"}, "values": {"r²SCAN_gap_without_the_coupling_eV": 4.0, "r²SCAN_gap_with_the_coupling_eV": 3.98, "valence_top_at": "near k = (0.5, 0.33, −0.5)", "conduction_bottom_at": "near k = (0.5, 0, −0.46)", "valence_spin_splitting_meV": 0, "valence_spin_splitting_coefficient_α_eV_Å": 0, "conduction_spin_splitting_meV": 0, "conduction_spin_splitting_coefficient_α_eV_Å": 0}, "ground_state": {"method": "r²SCAN+rVV10", "program": "dft", "energy_above_hull_meV_per_atom": 75, "magnetic_order": "none"}, "notes_on_the_results": {"notes": ["Without the coupling, neither edge is a threefold level that lies clear of the other bands, so no split-off energy is given."]}, "run_times": {"this_property": ["r²SCAN single point, 2 runs (10 atoms): 4 s (36 k-points) and 9 s (150 k-points) on 4 vCPUs (AMD EPYC).", "r²SCAN single point with band energies, 2 runs (10 atoms, 36 k-points): 8 s (bands at 67 k-points) and 8 s (bands at 34 k-points) on 4 vCPUs (AMD EPYC).", "r²SCAN+SOC single point with band energies (10 atoms, 36 k-points, with a search for the band edges over many further k-points): 16 s on 16 vCPUs (Intel Xeon).", "Together these used 6.2 vCPU-minutes."]}}